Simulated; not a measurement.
{"formula": "Fe3Pt4Ga", "space_group": "Pmmm", "property": "plasma frequency and Fermi velocity", "method": {"name": "r²SCAN", "program": "The DFT code and BoltzTraP2 26.3.1", "known_error": "In our tests on 28 metals, its plasma frequencies missed the measured ones by 13% in the median and were mostly too high, most of all in the magnets Fe and FeSn, at 1.7 and 2.6 times the measured."}, "notes": ["BoltzTraP2 interpolated the bands from 5499 irreducible k-points. The sums over the Fermi surface are at 300 K, without spin–orbit coupling. The plasma frequency is Drude's, unscreened. All electrons are taken to have one mean free path λ, which isn't calculated. Correlations that make electrons heavier are left out.", "These are the figures of the magnetic order that is given, and can change much with that order.", "The remaining notes are on the crystal's structure and ground state.", "r²SCAN puts the magnetic metals Cr, Fe and Co too low in energy beside many of their compounds, so one that has been made can seem unstable, most of all where that element is among its competing phases.", "r²SCAN can give a metal moments that are too large, or that the real one lacks, and can choose the wrong order."], "structure": {"cell": {"a": 3.683, "b": 3.926, "c": 7.817}, "sites": [["Fe", "1a", 0, 0, 0], ["Fe", "2r", 0, 0.5, 0.2393], ["Pt", "1f", 0.5, 0.5, 0], ["Pt", "1h", 0.5, 0.5, 0.5], ["Pt", "2s", 0.5, 0, 0.2482], ["Ga", "1c", 0, 0, 0.5]], "relaxed_in": "r²SCAN", "starting_structure": "a calculated one from the Alexandria database"}, "values": {"plasma_frequency_eV": 4.76, "rms_fermi_velocity_1e5_m_per_s": 5.2, "resistivity_times_mean_free_path_1e-16_ohm_m2": 14.9, "lowest_plasma_frequency_eV": 3.81, "highest_plasma_frequency_eV": 5.9, "resistivity_times_mean_free_path_along_best_axis_1e-16_ohm_m2": 9.83, "resistivity_times_mean_free_path_along_worst_axis_1e-16_ohm_m2": 25.6, "spin_polarisation_of_current_percent": 57}, "ground_state": {"method": "r²SCAN", "program": "dft", "energy_above_hull_meV_per_atom": 31, "magnetic_order": "ferromagnetic"}, "notes_on_the_results": {"notes": ["The plasma frequency is 5.90 eV along a, 4.30 along b and 3.81 along c, with a root mean square of 4.76.", "The resistivity times λ is 9.83 × 10⁻¹⁶ Ω m² along a, 16.5 along b and 25.6 along c, with a harmonic mean of 14.9.", "The mean plasma frequency is 4.21 eV for the majority spin and 2.22 eV for the minority spin, which add in squares. In these sums the two spins have 0.11 and 0.34 states per eV and atom, with root-mean-square velocities of 9.27 and 2.79 × 10⁵ m/s. With one relaxation time, the current's spin polarisation is 57%, in favour of the majority spin."]}, "run_times": {"this_property": ["r²SCAN single point with band energies, 25 runs (8 atoms, 800 k-points, spin-polarised): from 17 s (bands at 125 k-points) to 37 s (bands at 459 k-points) on 16 vCPUs, summing to 11 min.", "BoltzTraP2, band interpolation and Boltzmann transport, 4 runs (8 atoms): from 18 s (15 bands, 125 irreducible k-points) to 49 s (15 bands, 2,028 irreducible k-points) on 4 vCPUs (AMD EPYC), summing to 2.2 min.", "BoltzTraP2, band interpolation and Boltzmann transport (8 atoms, 15 bands, 5,499 irreducible k-points): 2.3 min on 32 vCPUs (AMD EPYC).", "Together these used 4.3 vCPU-hours."]}}